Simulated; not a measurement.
{"step": "TiF2* + H* → TiF* + HF*", "face": "Ti₅Si₃(0001)", "about": "Part of a network of reactions for the thermal atomic layer deposition of Ti5Si3 on itself. The slab was cut from the crystal at rev-vdW-DF2's lattice (a = 7.444, c = 5.105 Å), and is 7.7 Å thick, with its lowest 53% of atoms held and Si and Ti outermost. In rev-vdW-DF2 it had the lowest surface energy of 13 endings of 3 low-index faces that aren't polar, each in its smallest cell, at chemical potentials midway between those of the film's equilibria with its two neighbouring solids. It's a magnet in rev-vdW-DF2, with up to 0.3 μB on an atom, and the learned potentials that proposed its structures take no spin. In rev-vdW-DF2's tests of this slab with Cl, CO and an adatom, a finer k-mesh than the energies' moved an energy of adsorption by up to 0.005 eV (0.2%), and more held layers by 0.08 eV (3.8%), where the percentages are of those energies' mean size. The moments lie in the slab's held underside, and the calculated crystal has none. They vary by a few μB a cell with the method and the k-mesh, at little cost in energy. r²SCAN+rVV10 would make the clean slab a stronger magnet, and 10 meV an atom lower than without spin, but that state isn't used.", "method": "Plane-wave PAW DFT in our DFT code. rev-vdW-DF2 made the structures and vibrations, from starts that learned potentials proposed, and r²SCAN+rVV10, optB88-vdW and RPBE are single points on those structures. optB88-vdW is close kin to rev-vdW-DF2, so their agreement shows little, and RPBE has no dispersion, so it binds large fragments too weakly. A star marks what is adsorbed. Each fragment is alone in its cell on a clean face, where a film that grows is crowded and rough. Energies are electronic, with no zero-point energy unless they say so. The slab is Ti54Si36, with its lowest 48 atoms held, in a cell of 1.44 nm² by 25 Å, with a dipole correction. Its k-mesh is 2×2 shifted for structures and 3×3 shifted for energies, which are extrapolated from a Gaussian smearing of 0.2 eV. Each energy had a search for lower electronic states. rev-vdW-DF2's also tested for a magnet, and the other methods have spin only where it found one. Wavenumbers are with the slab held still, so by the reduced mass the stretch of a bond to one of its atoms is too low, by up to about half where that atom is much the lighter. Reactants and products are each at their lowest found, and apart, from runs that aren't among those timed here. Atoms count as bonded within 1.22 times the sum of their covalent radii plus 0.1 Å, and hollows of different stacking aren't told apart.", "search": "The learned potential PET-MAD began 18 scans and 40 guesses with the bonds half made, and refined the lowest, which it also tried at 24 other places. Another learned potential climbed from 32 copies of the lowest tops. DFT tried 3 of the lowest paths, and a lower one may exist. Moves between sites and conformers are taken to be faster than the step. One calculator jumped between all these structures, which is the likely cause of any warning on its trajectory's energy.", "known_errors": ["Against 15 barriers of small molecules on Ru, Rh, Ir and NiAl, derived from measurements (three are those of functionals that match molecular beams, one of them RPBE), the mean absolute error was 0.41 eV (46% of the mean size) in rev-vdW-DF2, 0.50 (55%) in r²SCAN+rVV10, 0.35 (39%) in optB88-vdW and 0.16 (18%) in RPBE. On average rev-vdW-DF2 put the 7 from the gas 0.56 eV (77%) too low, the 5 splittings on the surface 0.29 eV (31%) too low and the 3 recombinations 0.28 eV (22%) too high. In rev-vdW-DF2, 29 differences between them of over 0.2 eV (0.87 on average) were 58% off, and 86% had the right sign. So rev-vdW-DF2 missed our pass mark (0.2 eV and 25%, with differences under 50% off and 85% right in sign). RPBE met it. Trends between faces are barely tested. No measured case had a halogen, a precursor or a large ligand, or was on Mo or a silicide.", "In all 26 whole reactions that were checked against tabulated enthalpies (of metal halides, carbonyls and RuO₄), all four methods put the way from the gaseous precursor to the film too far uphill, by a mean 1.6 to 1.9 eV a molecule (47% to 57% of the mean size). Their spread doesn't show this error, and how it's shared among the steps is unknown.", "A random 162 steps were searched again on PET-MAD alone, about three times as hard and from another seed. In rev-vdW-DF2 its top was over 0.1 eV lower (about 14% of a typical barrier) in 24, and that much higher in 11. Only 10 of the lower ones were converged saddles that lead to the products, and those were at most 0.5 eV lower.", "As a test of the program alone, VASP made r²SCAN+rVV10 single points on the same structures for 1099 steps of smaller fragments without spin. Its barriers differed from our DFT code's by a mean 0.004 eV (0.6% of their mean size), and by at most 0.03."], "outcome": "The top is a saddle that was converged on DFT's forces, with a negative curvature along its mode. DFT relaxations from its two sides gave the structures before and after it. Those could stop at 0.05 eV/Å, so either may be a shelf and no true minimum.", "top_above_the_reactants_eV": {"rev-vdW-DF2": 3.16, "r²SCAN+rVV10": 3.38, "optB88-vdW": 3.21, "RPBE": 2.96, "range": "0.42 eV, 13% of their mean size (0.22 eV without RPBE)"}, "reaction_energy_eV": {"rev-vdW-DF2": 3.09, "r²SCAN+rVV10": 3.29, "optB88-vdW": 3.15, "RPBE": 2.85, "range": "0.44 eV, 14% of their mean size (0.20 eV without RPBE)", "signs": "agree"}, "rates": {"about": "By transition-state theory, at kT/h over the highest in free energy of the top and the two sides, with no tunnelling, diffusion or count of equivalent paths. Where two fragments meet, a constant is per site, and is to be multiplied by both coverages. The adsorbate's atoms vibrate harmonically on a rigid slab, with imaginary modes and those under 50 cm⁻¹ raised to that, which understates the entropy of what is loosely bound.", "°C": [200, 300, 400], "forward": {"rev-vdW-DF2_zero_point_change_to_the_top_eV": -0.08, "rev-vdW-DF2_prefactor_over_the_top_at_300_°C_per_s": "3.1e+13", "log10_rate_constant_per_s": {"rev-vdW-DF2": [-19.4, -13.6, -9.5], "r²SCAN+rVV10": [-21.8, -15.5, -11.1], "optB88-vdW": [-19.9, -14.0, -9.9], "RPBE": [-17.3, -11.8, -8.0], "range": [4.5, 3.7, 3.1], "range_without_RPBE": [2.4, 1.9, 1.6]}}, "backward": {"rev-vdW-DF2_zero_point_change_to_the_top_eV": -0.09, "rev-vdW-DF2_prefactor_over_the_top_at_300_°C_per_s": "4.0e+12", "log10_rate_constant_per_s": {"rev-vdW-DF2": [12.8, 12.8, 12.8], "r²SCAN+rVV10": [12.6, 12.7, 12.7], "optB88-vdW": [12.9, 12.9, 12.9], "RPBE": [12.5, 12.5, 12.6], "range": [0.4, 0.4, 0.3], "range_without_RPBE": [0.3, 0.2, 0.2]}}}, "in_rev-vdW-DF2": {"apart": {"TiF2*": "Ti to 3 Si and 3 Ti; F to 1 Ti (×2)", "H*": "H to 3 Ti", "TiF*": "Ti to 3 Si and 4 Ti; F to 1 Ti", "HF*": "F to 1 Ti"}, "along_the_path": {"before": {"eV_against_the_top_on_the_structures_mesh": -3.14, "parting_Ti1–F3_Å": 1.96, "forming_F3–H4_Å": 2.91, "bonded": "Ti to 3 Si and 3 Ti; F to 1 Ti (×2); H to 3 Ti"}, "top": {"eV_against_the_top_on_the_structures_mesh": 0.0, "parting_Ti1–F3_Å": 3.45, "forming_F3–H4_Å": 1.11, "bonded": "Ti to 3 Si and 4 Ti; F to 1 Ti (×2); H to 1 Ti"}, "after": {"eV_against_the_top_on_the_structures_mesh": -0.01, "parting_Ti1–F3_Å": 3.43, "forming_F3–H4_Å": 1.02, "bonded": "Ti to 3 Si and 4 Ti; F to 1 Ti (×2)"}}, "at_the_top": {"bonds_to_the_slab_Å": {"Ti1–Ti(s)": [2.51, 2.86, 3.16, 3.27], "Ti1–Si(s)": [2.6, 2.64, 2.69], "F2–Ti(s)": [2.02], "F3–Ti(s)": [2.16], "H4–Ti(s)": [2.12]}, "own_bonds_Å": {"Ti1–F2": 2.01, "F3–H4": 1.11}, "bader_charge_e": -0.0, "bader_charges_e": {"Ti1": 1.11, "F2": -0.74, "F3": -0.73, "H4": 0.36}, "work_function_eV": {"clean": 4.54, "with_it": 4.44}, "d_band_centre_of_the_bonded_atoms_when_clean_eV": 1.02, "moment_of_the_cell_μB": {"clean": 2.07, "with_it": 2.87}, "largest_move_of_a_slab_atom_Å": 0.3, "wavenumbers_cm-1": "442i 81 147 152 155 175 227 268 429 450 529 1393", "structure_Å": "Ti1 0.00 0.00 1.23; F2 -1.53 1.09 1.95; F3 -0.52 -3.31 2.04; H4 -0.41 -4.28 1.50; Ti(s) 0.13 -0.10 -1.27; Ti(s) -2.00 1.69 0.08; Ti(s) 2.81 0.85 -0.21; Ti(s) -0.38 -2.86 -0.07; Si(s) -2.04 -0.96 -0.14; Si(s) 0.53 2.19 -0.07; Si(s) 1.91 -1.50 0.08"}}, "doubts": ["Some of these results are doubtful; see the notes after them."], "notes_on_the_results": {"doubts": ["TiF2* has no spin in r²SCAN+rVV10, which would make the slab a stronger magnet. Its energy includes rev-vdW-DF2's change with spin less the clean slab's, of -0.02 eV.", "TiF2* had the program's warning on its electronic state: unconfirmed state.", "H* has no spin in r²SCAN+rVV10, which would make the slab a stronger magnet. Its energy includes rev-vdW-DF2's change with spin less the clean slab's, of -0.03 eV.", "H* had the program's warning on its electronic state: changed order, unconfirmed state.", "TiF* has no spin in r²SCAN+rVV10, which would make the slab a stronger magnet. Its energy includes rev-vdW-DF2's change with spin less the clean slab's, of -0.07 eV.", "HF* has no spin in r²SCAN+rVV10, which would make the slab a stronger magnet. Its energy includes rev-vdW-DF2's change with spin less the clean slab's, of -0.01 eV.", "HF* had the program's warning on its electronic state: unconfirmed state.", "The top has no spin in r²SCAN+rVV10, which would make the slab a stronger magnet. Its energy includes rev-vdW-DF2's change with spin less the clean slab's, of -0.05 eV."]}, "run_times": ["a search for a fragment's poses with the learned potential PET-MAD (93 atoms): 398 s on 16 vCPUs (AMD EPYC).", "a search for a step's saddles with the learned potential PET-MAD (94 atoms): 1,472 s on 16 vCPUs (Intel Xeon).", "rev-vdW-DF2 search for a saddle and its ends in our DFT code, with the learned potential PET-MAD choosing the steps, 2 runs (94 atoms): 4,376 to 4,432 s each on 16 vCPUs (AMD EPYC, Intel Xeon).", "rev-vdW-DF2 relaxation of a slab in our DFT code (90 atoms): 360 s on 16 vCPUs (AMD EPYC).", "rev-vdW-DF2 single point on a slab in our DFT code, with a search for lower electronic states, 5 runs (90 to 94 atoms): 38 to 9,352 s each on 16 vCPUs (AMD EPYC, Intel Xeon).", "r²SCAN+rVV10 single point on a slab in our DFT code, with a search for lower electronic states, 2 runs (90 to 94 atoms): 235 to 334 s each on 16 vCPUs (Intel Xeon).", "optB88-vdW single point on a slab in our DFT code, with a search for lower electronic states, 2 runs (90 to 94 atoms): 870 to 889 s each on 16 vCPUs (AMD EPYC).", "RPBE single point on a slab in our DFT code, with a search for lower electronic states, 2 runs (90 to 94 atoms): 722 to 1,175 s each on 16 vCPUs (AMD EPYC, Intel Xeon).", "searches for saddles and their ends with a learned potential, and not DFT (94 atoms): 38 s on one shared H100.", "rev-vdW-DF2 force constants of an adsorbate by finite differences in our DFT code (94 atoms): 1,686 s on 16 vCPUs (Intel Xeon)."]}